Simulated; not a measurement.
{"formula": "Pd3Ag", "space_group": "Imm2", "property": "Bader charges", "method": {"name": "r²SCAN, with Bader's analysis of the density", "program": "our DFT code", "known_error": "In our tests on over 100 crystals, our DFT code's and VASP's mean charges of an element differed by 0.01 e in the median, and by about 0.3 e at most, in perchlorates, where our DFT code's match a calculation with all the electrons."}, "notes": ["A Bader charge is not an oxidation state: in a salt it's usually smaller, and in an alloy it also counts how the atoms share the space.", "Our own script averages the atoms' charges, and gives any maximum of the density on a bond between two like atoms of a non-metal or metalloid to those atoms.", "Electrons between the atoms, as in an electride, count as an atom's unless the density has a maximum there."], "caution": "The crystal's structure or ground state is in some doubt; see the notes after the results.", "structure": {"cell": {"a": 2.769, "b": 9.205, "c": 4.866}, "sites": [["Pd", "2a", 0, 0, 0], ["Pd", "4d", 0, 0.2526, 0.3223], ["Ag", "2b", 0, 0.5, 0.9967]], "relaxed_in": "r²SCAN", "starting_structure": "a calculated one from the Alexandria database"}, "values": {"mean_charges_e": {"Pd": -0.05, "Ag": 0.16}, "mean_basin_volumes_Å3": {"Pd": 15.7, "Ag": 15.0}}, "ground_state": {"method": "r²SCAN", "program": "our DFT code", "energy_above_hull_meV_per_atom": 26, "magnetic_order": "ferromagnetic", "kind_of_order_is_decided_in_this_method": false}, "notes_on_the_results": {"notes": ["The remaining notes are on the crystal's structure and ground state.", "Another structure of this formula, one built by analogy with a form of Pd₃Au, in space group Pm-3m, lies 16 meV per atom below the crystal.", "The magnetic order is undecided, since the lowest states are too close to rank with confidence. DFT often gives a metal weak moments that the real one lacks, so this one's may not be real."]}, "run_times": {"this_property": ["Our DFT code, r²SCAN single point with Bader charges (4 atoms, 3,645 k-points, spin-polarised): 66 s on 16 vCPUs (Intel Xeon)."]}}